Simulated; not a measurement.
{"formula": "C16H11N5S2", "space_group": "P-1", "property": "band gap", "method": {"name": "HSE06, without phonons or spin–orbit coupling, but for the values that name the coupling", "program": "dft", "known_error": ""}, "notes": ["Coordinates of k are in the reciprocal axes of the conventional cell."], "values": {"band_gap_eV": 2.72, "gap_type": "indirect, but nearly direct", "valence_top_at": "zone-boundary point k = (0.5, 0.5, 0)", "conduction_bottom_at": "zone-boundary point k = (0.5, 0.5, 0.5)", "least_direct_gap_eV": 2.73, "least_direct_gap_at": "zone-boundary point k = (0.5, 0.5, 0.5)", "band_gap_with_spin_orbit_eV": 2.72}, "structure": {"cell": {"a": 8.628, "b": 8.414, "c": 10.325, "alpha": 78.76, "beta": 75.09, "gamma": 86.39}, "sites": [["C", "2i", -0.0055, 0.2078, 0.0656], ["C", "2i", 0.0155, 0.2616, 0.8307], ["C", "2i", 0.091, 0.3076, 0.5816], ["C", "2i", 0.0973, 0.8513, 0.6759], ["C", "2i", 0.1071, 0.7636, 0.8027], ["C", "2i", 0.1953, 0.8151, 0.554], ["C", "2i", 0.1987, 0.2214, 0.645], ["C", "2i", 0.2264, 0.6418, 0.8033], ["C", "2i", 0.2429, 0.1069, 0.1396], ["C", "2i", 0.2561, 0.2247, 0.2143], ["C", "2i", 0.3047, 0.6876, 0.554], ["C", "2i", 0.3204, 0.6015, 0.6805], ["C", "2i", 0.3451, 0.9717, 0.1404], ["C", "2i", 0.3689, 0.2053, 0.2907], ["C", "2i", 0.4598, 0.9549, 0.2153], ["C", "2i", 0.4719, 0.0712, 0.291], ["H", "2i", 0.0123, 0.9511, 0.671], ["H", "2i", 0.0987, 0.3397, 0.4739], ["H", "2i", 0.1847, 0.8884, 0.4579], ["H", "2i", 0.1848, 0.1055, 0.9573], ["H", "2i", 0.1798, 0.3317, 0.2115], ["H", "2i", 0.3122, 0.1747, 0.5923], ["H", "2i", 0.3355, 0.8808, 0.0813], ["H", "2i", 0.3792, 0.655, 0.4608], ["H", "2i", 0.3784, 0.2983, 0.3475], ["H", "2i", 0.4382, 0.9409, 0.651], ["H", "2i", 0.5388, 0.8497, 0.2139], ["N", "2i", 0.065, 0.7338, 0.0395], ["N", "2i", 0.1356, 0.1251, 0.0546], ["N", "2i", 0.1561, 0.1938, 0.784], ["N", "2i", 0.4294, 0.4269, 0.8238], ["N", "2i", 0.4306, 0.4788, 0.6992], ["S", "2i", 0.0731, 0.6414, 0.2993], ["S", "2i", 0.291, 0.5242, 0.9337]], "relaxed_in": "r²SCAN+rVV10", "starting_structure": "a measured one from the Crystallography Open Database"}, "ground_state": {"method": "r²SCAN+rVV10", "program": "dft", "energy_above_hull_meV_per_atom": 253, "band_gap_eV": 2.06, "magnetic_order": "none"}, "notes_on_the_results": {"notes": ["Spin–orbit coupling doesn't change the gap in r²SCAN on this structure, and so is taken not to change HSE06's.", "The remaining notes are on the crystal's structure and ground state.", "Its volume ends 7% smaller than in the measured structure from which it began. The calculation leaves out thermal and zero-point expansion."]}, "run_times": {"this_property": ["HSE06 single point with band energies (68 atoms, 12 k-points, bands at 7 k-points): 38 s on 32 vCPUs (Intel Xeon).", "r²SCAN single point, 2 runs (68 atoms): 12 s (18 k-points) and 34 s (60 k-points) on 16 vCPUs (Intel Xeon).", "r²SCAN single point with band energies, 2 runs (68 atoms, 18 k-points): 21 s (bands at 68 k-points) and 26 s (bands at 96 k-points) on 16 vCPUs (AMD EPYC).", "r²SCAN+SOC single point with band energies (68 atoms, 18 k-points, with a search for the band edges over many further k-points): 29 s on 16 vCPUs (AMD EPYC).", "Together these used 53 vCPU-minutes.", "Of these, the runs added for a study of the band edges with spin–orbit coupling (methods run: r²SCAN, r²SCAN+SOC) used 33 vCPU-minutes.", "A calculation may also rest on runs that weren't added for it."]}}